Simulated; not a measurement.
{"title": "HF replacing H on (*Si)(*SiH)₂SiH, with H₂O as the proton's relay, on Si(110), with one H on each top Si atom", "sort": "exchange of an end group", "process": "chemical etching, by neutral molecules or atoms in a vacuum, with no ions, light or solvent", "equation": "(*Si)(*SiH)₂SiH + HF(g) + H₂O(g) → (*Si)(*SiH)₂SiF + H₂(g) + H₂O(g)", "notation": "A star marks an atom that is bound to the rest of the solid, a dot a dangling bond, and (g) one molecule or atom in the gas.", "surface": "Si(110), with one H on each top Si atom.", "molecules": ["HF, hydrogen fluoride", "H₂O, water"], "series": [{"series": "A molecule breaks one of a surface atom's bonds (the proton's relay: H₂O; the surface: Si(110), with one H on each top Si atom; the site: 1; the bond: to H; the atom's end groups: H; the atom's bonds to the solid: 3)", "what_changes": "the etchant", "here": "HF"}, {"series": "A molecule breaks one of a surface atom's bonds (the etchant: HF; the surface: Si(110), with one H on each top Si atom; the site: 1; the bond: to H; the atom's end groups: H; the atom's bonds to the solid: 3)", "what_changes": "the proton's relay", "here": "H₂O"}, {"series": "A molecule breaks one of a surface atom's bonds (the etchant: HF; the proton's relay: H₂O; the atom's end groups: H; the atom's bonds to the solid: 3; the kind of bond: an end group's)", "what_changes": "the surface and its site", "here": "Si(110), with one H on each top Si atom; site 1; (*Si)(*SiH)₂SiH; bond to H"}], "method": {"slab": "The slab was cut from the bulk crystal, with 5 atomic layers and an H-capped back. The lowest layer and its H are held. For this record DFT relaxed all but the 24 held atoms of the slab's 84 (Si₆₀H₂₄), in a periodic cell of 11.53 by 10.87 Å at 90° (1.25 nm²) that is 25 Å high. The cell's sides and the held atoms' places were set beforehand, with our DFT code, another plane-wave PAW code.", "dft": "Plane-wave PAW DFT in VASP 6.6.1, with a cutoff of 500 eV, a 2×2 mesh of k-points shifted from Γ by 0.5 and 0.5 of a step, Gaussian smearing of 0.01 eV and a dipole correction. Each gas is one molecule in a box, at the same cutoff. The PAW datasets are VASP's F_GW_new, H_GW, O_GW_new and Si, whose projectors are applied in real space on slabs. Structures were converged on r²SCAN+rVV10's own forces, to 0.03 eV/Å unless a doubt says otherwise, by our optimiser, in which a learned potential only chooses the next point. Each energy is then a single point from a fresh start, with its total moment held at a whole number. Where a closed shell on a slab had orbitals that polarise easily, or a narrow gap, a start with opposed moments was tried too, and a triplet if that won, if the gap was narrow or, in r²SCAN+rVV10, if one atom had filled and empty levels close together. A molecule with a small gap was tried at other total moments. Other methods began from r²SCAN+rVV10's moments, and on a slab kept an open shell's total. The lowest state is given, and that search can miss a lower one. The values in HSE06-D3(BJ), rev-vdW-DF2 and RPBE are such single points on r²SCAN+rVV10's structures, and not those methods' own minima or saddles. RPBE has no dispersion term, so can put a state that dispersion binds, as it does a large adsorbed molecule, far too high. Short launches in RPBE start each run, seed its spins, and print the charges of r²SCAN+rVV10's orbitals, which they then hold still. Their energies and forces, of which VASP can warn, aren't used. HSE06's exact exchange is on VASP's coarser grid (PRECFOCK = Fast), which by an estimate puts about 1% of such cases off by 0.02 to 0.05 eV, or over 10% of a small value.", "search": "Paths were searched with the potential PET-MAD (PET-MAD-S 1.6, learned from r²SCAN without spin), with D3(BJ) added. From 1 choice of reacting atoms it relaxed 179 poses with the bonds half made, tried to climb from 27 of them to saddles, and drove the bonds from 16 other starts, and found 43 paths, repeats included. 6 of the lowest paths were then tried in DFT. The record gives one that runs downhill from the gas if there is one, and otherwise the lowest, preferring those without side reactions. Each saddle has a negative curvature in DFT, and was followed down on both sides. A lower path, or another reaction altogether, may exist. Any barrier between the gas and the path's start wasn't searched for in DFT. Beside those counts, a second search from 40 new starts, with another learned potential, offered DFT two further paths. The path that is given came from it. The lowest product was also sought by a second search, from new starts.", "clusters": "A value “on a cluster” is the slab's in HSE06-D3(BJ), plus the named method's less HSE06-D3(BJ)'s on H13FOSi4, which is cut from each structure around the reacting atoms, with H on its 7 cut bonds. A gas is its own cluster. Those runs are PySCF's, all-electron and scalar-relativistic (X2C), with density fitting and no counterpoise correction. The functionals are in x2c-TZVPPall with added diffuse functions, and the VV10 and rVV10 terms are evaluated on densities that were converged without them. CCSD(T) is on restricted Hartree–Fock orbitals in x2c-TZVPPall, with a frozen core, and without the empty natural orbitals that MP2 and HSE06 hardly fill. MP2 adds those orbitals and the step to x2c-QZVPPall with diffuse functions, without extrapolating. Whatever the cluster leaves out, such as most of a molecule's binding by dispersion, stays the hybrid's. As a test of the cut, the change from r²SCAN+rVV10 to HSE06-D3(BJ) in the barrier differs by 0.01 eV between cluster and slab, or 1% of that value. In six steps of deposition, ωB97M-V's values on a cluster lay a mean 0.07 eV (6%) from its values on the whole slab in our DFT code, mostly binding more, and 0.19 eV (25%) for one adsorption.", "zero_point_terms": "They are harmonic, from the vibrations of 12 atoms at and around the reacting bonds, with all the others held. DFT's are from central differences of 0.03 Å, which soften the turning of an X–H, so that a free H₂'s or HF's reads up to about 200i cm⁻¹. "}, "known_errors": ["Where 17 saddles from the same search were set against experiments, mostly for small molecules on silicon and metals, r²SCAN+rVV10's energy from the gas was off by 0.38 eV on average (70% of their mean size), and too low in 16. Against seven measured activation energies of eliminations from silanes, halodisilanes and germanes in the gas, r²SCAN+rVV10 with zero-point terms was off by 0.18 eV on average (8%), and missed our mark on the changes between like reactions (0.28 eV off, or about 100% of their mean size). On those molecules ωB97M-V (7%) and CCSD(T) (5%) met our marks. The highest step of one atom's removal didn't predict the measured activation energies of eight whole etches of Si and SiO₂, and missed our mark. Three of those, all by halogens or their atoms, had a stage for which no path to a stable product was found, and the other five were off by 0.8 eV on average (about 80%). These checks, and any counts of repeated searches, are from calculations in our DFT code, another code. The quickest 26 of 28 steps that were searched afresh in both codes had the same sort of outcome, though in one a search found only a part of the path. Their r²SCAN+rVV10 barriers and other energies differed by a mean 0.018 eV (under 2%), and by at most 0.05 eV but for two reaction energies (0.13 and 0.28 eV), whose searches probably found different products. The other 2 weren't compared.", "In a random 44 steps with a whole barrier, a harder search from another seed moved that by a mean 0.04 eV (3%), and lowered no highest saddle by over 0.05 eV, but in two it found only a barrier 0.3 or 0.5 eV (5 or 48%) higher. Of eight with a partial or stray path, it lowered one by 1.05 eV (75% of those barriers' mean). Of 11 with no barrier, it gave a saddle in one. ", "Energies are electronic ones, extrapolated to no smearing, with no zero-point, thermal or entropy terms and no spin–orbit coupling. They hold for this slab and coverage, and the slab's size wasn't varied for this case."], "reacting_bonds": {"mechanism_searched": "The reacting Si atom gains F, and the H atom from which it parts gains H. The proton goes by way of H₂O, which takes it and gives up one of its own.", "site_and_mechanism": "by a relay", "bonds_to_form": ["Si49–F85", "O87–H86", "H73–H88"], "bonds_to_break": ["F85–H86", "O87–H88", "Si49–H73"]}, "outcome": "One saddle was found on the path.", "values": [{"quantity": "barrier", "definition": "The energy of the saddle less that of the path's start.", "eV": {"r²SCAN+rVV10": 1.18, "CCSD(T) on a cluster": 1.59, "HSE06-D3(BJ)": 1.36, "rev-vdW-DF2": 1.15, "RPBE": 1.48, "ωB97M-V on a cluster": 1.45}, "agreement": "The slab's 3 methods with dispersion span 0.21 eV, or 18% of r²SCAN+rVV10's value.", "zero_point_term_to_add_eV": {"r²SCAN+rVV10": -0.04}}, {"quantity": "saddle's energy from the gas", "definition": "The energy of the saddle less that of the reactants apart. It's negative where the saddle lies below the gas's level.", "eV": {"r²SCAN+rVV10": 0.47, "CCSD(T) on a cluster": 1.01, "HSE06-D3(BJ)": 0.71, "rev-vdW-DF2": 0.5, "RPBE": 1.22, "ωB97M-V on a cluster": 0.81}, "agreement": "The slab's 3 methods with dispersion agree on the sign, and span 0.24 eV, or 51% of r²SCAN+rVV10's value. RPBE, without dispersion, has the same sign as r²SCAN+rVV10.", "zero_point_term_to_add_eV": {"r²SCAN+rVV10": 0.1}}, {"quantity": "reverse barrier", "definition": "The energy of the saddle less that of the path's end.", "eV": {"r²SCAN+rVV10": 1.76, "CCSD(T) on a cluster": 2.19, "HSE06-D3(BJ)": 1.82, "rev-vdW-DF2": 1.76, "RPBE": 2.08, "ωB97M-V on a cluster": 2.03}, "agreement": "The slab's 3 methods with dispersion span 0.06 eV, or 3% of r²SCAN+rVV10's value.", "zero_point_term_to_add_eV": {"r²SCAN+rVV10": 0.13}}, {"quantity": "adsorption energy", "definition": "The energy of the path's start less that of the reactants apart. It's negative where the gas binds, before it reacts. Only places near the reacting sites were searched.", "eV": {"r²SCAN+rVV10": -0.71, "CCSD(T) on a cluster": -0.58, "HSE06-D3(BJ)": -0.65, "rev-vdW-DF2": -0.65, "RPBE": -0.26, "ωB97M-V on a cluster": -0.64}, "agreement": "The slab's 3 methods with dispersion agree on the sign, and span 0.06 eV, or 8% of r²SCAN+rVV10's value. RPBE, without dispersion, has the same sign as r²SCAN+rVV10.", "zero_point_term_to_add_eV": {"r²SCAN+rVV10": 0.14}}, {"quantity": "reaction energy", "definition": "The energy of the products apart less that of the reactants apart. It's negative where the step releases energy. The surface after was relaxed from this path's end, and may not be in its lowest form.", "eV": {"r²SCAN+rVV10": -1.01, "CCSD(T) on a cluster": -0.91, "HSE06-D3(BJ)": -0.83, "rev-vdW-DF2": -0.98, "RPBE": -0.84, "ωB97M-V on a cluster": -0.94}, "agreement": "The slab's 3 methods with dispersion agree on the sign, and span 0.18 eV, or 18% of r²SCAN+rVV10's value. RPBE, without dispersion, has the same sign as r²SCAN+rVV10.", "zero_point_term_to_add_eV": {"r²SCAN+rVV10": -0.12}}, {"quantity": "reaction energy before anything leaves", "definition": "The energy of the path's end less that of the reactants apart.", "eV": {"r²SCAN+rVV10": -1.29, "CCSD(T) on a cluster": -1.17, "HSE06-D3(BJ)": -1.11, "rev-vdW-DF2": -1.26, "RPBE": -0.86, "ωB97M-V on a cluster": -1.21}, "agreement": "The slab's 3 methods with dispersion agree on the sign, and span 0.18 eV, or 14% of r²SCAN+rVV10's value. RPBE, without dispersion, has the same sign as r²SCAN+rVV10.", "zero_point_term_to_add_eV": {"r²SCAN+rVV10": -0.03}}, {"quantity": "desorption energy of what leaves", "definition": "The energy of the products apart less that of the path's end. It includes the surface's relaxation afterwards, and no barrier to it was searched for.", "eV": {"r²SCAN+rVV10": 0.28, "CCSD(T) on a cluster": 0.26, "HSE06-D3(BJ)": 0.28, "rev-vdW-DF2": 0.28, "RPBE": 0.02, "ωB97M-V on a cluster": 0.28}, "agreement": "The slab's 3 methods with dispersion agree on the sign, and span 0.00 eV, or 0% of r²SCAN+rVV10's value.", "zero_point_term_to_add_eV": {"r²SCAN+rVV10": -0.09}}], "rate_constants": {"about": "log₁₀ of rates in s⁻¹ over one saddle at one site, by harmonic transition-state theory. Each takes its method's energies, and r²SCAN+rVV10's quantum vibrations of the atoms that the zero-point terms cover, with those under 50 cm⁻¹ raised to that. The spread is that of the methods with dispersion. It isn't the whole error, since tunnelling, other paths, anharmonic motion and the other atoms' entropy are left out. None is given where a barrier is too low for the theory, or from a molecule that the method binds by under 3kT. They haven't been checked against measurements, and aren't rates of growth or etching.", "tables": [{"of": "From the path's start over the saddle. The molecule can desorb instead, so this doesn't rank gases by how readily they react.", "rates": [{"celsius": 25, "log10_per_second": {"r²SCAN+rVV10": -8.6, "CCSD(T) on a cluster": -15.6, "HSE06-D3(BJ)": -11.6, "rev-vdW-DF2": -8.1, "RPBE": -13.7, "ωB97M-V on a cluster": -13.2}, "spread_in_decades": 7.5}, {"celsius": 250, "log10_per_second": {"r²SCAN+rVV10": -0.7, "CCSD(T) on a cluster": -4.7, "HSE06-D3(BJ)": -2.5, "rev-vdW-DF2": -0.4, "RPBE": null, "ωB97M-V on a cluster": -3.3}, "spread_in_decades": 4.3}, {"celsius": 600, "log10_per_second": {"r²SCAN+rVV10": 3.4, "CCSD(T) on a cluster": 1.0, "HSE06-D3(BJ)": 2.4, "rev-vdW-DF2": 3.6, "RPBE": null, "ωB97M-V on a cluster": 1.8}, "spread_in_decades": 2.6}]}, {"of": "Backwards from the path's end over the saddle. The molecule can desorb instead, so this doesn't rank gases by how readily they react.", "rates": [{"celsius": 25, "log10_per_second": {"r²SCAN+rVV10": -22.3, "CCSD(T) on a cluster": -29.5, "HSE06-D3(BJ)": -23.4, "rev-vdW-DF2": -22.3, "RPBE": null, "ωB97M-V on a cluster": -26.8}, "spread_in_decades": 7.2}, {"celsius": 250, "log10_per_second": {"r²SCAN+rVV10": -9.6, "CCSD(T) on a cluster": -13.6, "HSE06-D3(BJ)": -10.2, "rev-vdW-DF2": -9.5, "RPBE": null, "ωB97M-V on a cluster": -12.1}, "spread_in_decades": 4.1}]}]}, "notes": ["A separate search over sites and conformers found no product of this equation alone that lies more than 0.05 eV below this path's."], "states": {"about": "All of these are r²SCAN+rVV10's, unless a key names another method. An atom's number is its place in the cell, and a bonded neighbour is any atom within about 1.3 times the sum of the covalent radii, which at a saddle can be a mere contact. Energies count from the surface before the step, with any arriving gas far away. An imaginary wavenumber is from DFT's curvature along a direction that the optimiser's model gave, so its size is roughly a lower limit. Stiff vibrations are the harmonic ones above 1300 cm⁻¹, of the atoms around the reacting bonds alone. A slab's gap and edges are those of the whole thin slab at its k-points, surface states and underside included, so they aren't the material's own. Those points omit Γ, so they can overstate even the slab's gap, and serve only to compare states. Where a molecule has no bound empty level, its LUMO is a state of its box. The dipole is the whole cell's, and is positive where its positive end is on top. Bader's charges are left out where their basins were doubtful, and on a slab with covalent bonds between like atoms, where their signs can mislead. Hirshfeld's are on another scale, and are usually several times smaller. ", "in_order": [{"state": "the surface before the step", "is": "a minimum", "lengths_Å": {"Si49–H73": 1.49}, "stiff_vibrations_per_cm": [2145, 2145, 2150], "bonded_neighbours_Å": {"Si49": "H73 1.49, Si56 2.34, Si58 2.34, Si46 2.35", "H73": "Si49 1.49"}, "hirshfeld_charges_e": {"Si49": 0.07, "H73": -0.07}, "gap_eV": {"r²SCAN+rVV10": 2.07, "HSE06-D3(BJ)": 2.51}, "band_edges_from_the_vacuum_eV": {"r²SCAN+rVV10": {"highest_filled": -5.31, "lowest_empty": -3.23}, "HSE06-D3(BJ)": {"highest_filled": -5.54, "lowest_empty": -3.03}}, "dipole_e_Å": 0.0}, {"state": "the first arriving gas", "is": "a molecule of HF", "lengths_Å": {"F85–H86": 0.92}, "stiff_vibrations_per_cm": [4055], "bonded_neighbours_Å": {"F85": "H86 0.92", "H86": "F85 0.92"}, "hirshfeld_charges_e": {"F85": -0.22, "H86": 0.22}, "homo_lumo_gap_eV": {"r²SCAN+rVV10": 9.72, "HSE06-D3(BJ)": 10.73}}, {"state": "the second arriving gas", "is": "a molecule of H₂O", "lengths_Å": {"O87–H88": 0.96}, "stiff_vibrations_per_cm": [1629, 3778, 3882], "bonded_neighbours_Å": {"O87": "H88 0.96, H89 0.96", "H88": "O87 0.96"}, "hirshfeld_charges_e": {"O87": -0.31, "H88": 0.15}, "homo_lumo_gap_eV": {"r²SCAN+rVV10": 7.19, "HSE06-D3(BJ)": 7.95}}, {"state": "the path's start", "is": "a minimum", "energy_eV": -0.71, "lengths_Å": {"Si49–F85": 3.27, "O87–H86": 1.64, "H73–H88": 2.24, "F85–H86": 0.95, "O87–H88": 0.97, "Si49–H73": 1.49}, "stiff_vibrations_per_cm": [1628, 2155, 2166, 2174, 3361, 3722, 3802], "bonded_neighbours_Å": {"Si49": "H73 1.49, Si56 2.34, Si58 2.35, Si46 2.35", "H73": "Si49 1.49", "F85": "H86 0.95", "H86": "F85 0.95", "O87": "H89 0.97, H88 0.97", "H88": "O87 0.97"}, "hirshfeld_charges_e": {"Si49": 0.07, "H73": -0.07, "F85": -0.24, "H86": 0.12, "O87": -0.21, "H88": 0.16}, "gap_eV": {"r²SCAN+rVV10": 2.07, "HSE06-D3(BJ)": 2.51}, "dipole_e_Å": -0.24}, {"state": "the saddle", "is": "a saddle", "energy_eV": 0.47, "lengths_Å": {"Si49–F85": 1.79, "O87–H86": 1.0, "H73–H88": 1.09, "F85–H86": 1.62, "O87–H88": 1.16, "Si49–H73": 1.63}, "angles_deg": {"H86–F85–Si49": 109, "H73–Si49–F85": 82, "F85–H86–O87": 136, "H88–O87–H86": 92, "O87–H88–H73": 165, "Si49–H73–H88": 116}, "imaginary_wavenumber_per_cm": 509, "stiff_vibrations_per_cm": [1422, 1550, 1587, 1811, 2127, 2145, 3170, 3500], "bonded_neighbours_Å": {"Si49": "H73 1.63, F85 1.79, Si58 2.35, Si56 2.36, Si46 2.47", "H73": "Si49 1.63", "F85": "Si49 1.79", "H86": "O87 1.00", "O87": "H89 0.98, H86 1.00, H88 1.16", "H88": "O87 1.16"}, "hirshfeld_charges_e": {"Si49": 0.13, "H73": -0.08, "F85": -0.21, "H86": 0.16, "O87": -0.11, "H88": 0.09}, "gap_eV": {"r²SCAN+rVV10": 2.01, "HSE06-D3(BJ)": 2.44}, "dipole_e_Å": 0.24}, {"state": "the path's end", "is": "a minimum", "energy_eV": -1.29, "lengths_Å": {"Si49–F85": 1.64, "O87–H86": 0.97, "H73–H88": 0.75, "F85–H86": 1.95, "O87–H88": 2.65, "Si49–H73": 6.17}, "stiff_vibrations_per_cm": [1632, 2145, 2164, 3723, 3847, 4333], "bonded_neighbours_Å": {"Si49": "F85 1.64, Si56 2.34, Si46 2.35, Si58 2.35", "H73": "H88 0.75", "F85": "Si49 1.64", "H86": "O87 0.97", "O87": "H89 0.96, H86 0.97", "H88": "H73 0.75"}, "hirshfeld_charges_e": {"Si49": 0.17, "H73": -0.01, "F85": -0.17, "H86": 0.12, "O87": -0.28, "H88": -0.01}, "gap_eV": {"r²SCAN+rVV10": 2.08, "HSE06-D3(BJ)": 2.51}, "dipole_e_Å": 0.01}, {"state": "the surface after the step", "is": "a minimum", "lengths_Å": {"Si49–F85": 1.62}, "stiff_vibrations_per_cm": [2147, 2149], "bonded_neighbours_Å": {"Si49": "F85 1.62, Si56 2.34, Si58 2.34, Si46 2.35", "F85": "Si49 1.62"}, "hirshfeld_charges_e": {"Si49": 0.18, "F85": -0.19}, "gap_eV": {"r²SCAN+rVV10": 2.08, "HSE06-D3(BJ)": 2.51}, "band_edges_from_the_vacuum_eV": {"r²SCAN+rVV10": {"highest_filled": -5.45, "lowest_empty": -3.37}, "HSE06-D3(BJ)": {"highest_filled": -5.7, "lowest_empty": -3.18}}, "dipole_e_Å": -0.1}, {"state": "the first leaving gas", "is": "a molecule of H₂", "lengths_Å": {"H73–H88": 0.74}, "stiff_vibrations_per_cm": [4375], "bonded_neighbours_Å": {"H73": "H88 0.74", "H88": "H73 0.74"}, "hirshfeld_charges_e": {"H73": 0.0, "H88": 0.0}, "homo_lumo_gap_eV": {"r²SCAN+rVV10": 10.86, "HSE06-D3(BJ)": 11.46}}, {"state": "the second leaving gas", "is": "a molecule of H₂O", "lengths_Å": {"O87–H86": 0.96}, "stiff_vibrations_per_cm": [1632, 3780, 3883], "bonded_neighbours_Å": {"H86": "O87 0.96", "O87": "H86 0.96, H89 0.96"}, "hirshfeld_charges_e": {"H86": 0.15, "O87": -0.31}, "homo_lumo_gap_eV": {"r²SCAN+rVV10": 7.19, "HSE06-D3(BJ)": 7.96}}]}, "structures": {"about": "Positions in Å of the reacting groups and the atoms that hold them, with the vacuum along +z. The minima and saddles are r²SCAN+rVV10's. The slab is periodic in its plane, so two bonded atoms may be printed a cell apart.", "the path's start": "Si46 5.76 2.73 12.95; Si49 5.75 4.09 14.87; Si56 3.84 5.43 14.89; Si58 7.68 5.42 14.88; H73 5.73 3.15 16.03; F85 5.83 5.25 17.93; H86 6.50 4.58 18.05; O87 7.60 3.37 18.12; H88 7.28 2.65 17.57; H89 8.46 3.60 17.74", "the saddle": "Si46 5.75 2.83 13.06; Si49 5.77 4.16 15.15; Si56 3.81 5.44 14.89; Si58 7.71 5.45 14.85; H73 6.14 2.67 15.70; F85 5.67 4.51 16.89; H86 6.87 3.74 17.66; O87 7.37 2.88 17.55; H88 6.79 2.63 16.57; H89 8.27 3.09 17.24", "the path's end": "Si46 5.77 2.71 12.94; Si49 5.76 4.11 14.83; Si56 3.83 5.43 14.87; Si58 7.70 5.43 14.90; H73 9.83 1.16 18.41; F85 5.72 3.12 16.14; H86 7.00 3.43 17.57; O87 7.77 3.83 18.00; H88 9.36 1.73 18.32; H89 7.41 4.25 18.79"}, "run_times": ["search for the step's paths with the learned potential PET-MAD and D3(BJ) (89 atoms): 2,223 s on 16 vCPUs (AMD EPYC).", "starts for a second search with the learned potential PET-MAD and D3(BJ) (89 atoms): 319 s on 8 vCPUs (AMD EPYC).", "searches for saddles and their ends with a learned potential, and not DFT (89 atoms): 32 s on one shared H100.", "single points on a second search's paths with the learned potential PET-MAD and D3(BJ) (89 atoms): 46 s on 4 vCPUs (AMD EPYC).", "search for the lowest product with the learned potential PET-MAD and D3(BJ), 2 runs (86 to 89 atoms): 143 to 144 s each on 16 vCPUs (AMD EPYC, Intel Xeon).", "first guesses at the step's saddles with the learned potential PET-MAD and D3(BJ) (86 atoms): 193 s on 16 vCPUs (AMD EPYC).", "relaxations with a learned potential, and not DFT (84 atoms): 13 s on one shared H100.", "checks of the proposed structures with the learned potential PET-MAD and D3(BJ) (86 atoms): 21 s on 8 vCPUs (AMD EPYC).", "single points of a molecule or a capped cluster in HSE06-D3(BJ), ωB97M-V, r²SCAN+rVV10, in a triple-zeta basis, in PySCF, 9 runs (2 to 19 atoms): 5 to 136 s each on 8 vCPUs (AMD EPYC, Intel Xeon).", "CCSD(T) of a molecule or a capped cluster in a triple-zeta basis, with MP2 in a quadruple-zeta one, in PySCF, 9 runs (2 to 19 atoms): 5 to 409 s each on 8 vCPUs (AMD EPYC)."]}